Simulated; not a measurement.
{"formula": "Rb5BrCl4", "space_group": "C2/m", "property": "spin–orbit splittings at the band edges", "method": {"name": "r²SCAN with spin–orbit coupling", "program": "dft", "known_error": "In our tests on 11 semiconductors with no atom heavier than tellurium, r²SCAN's split-off energies were typically 5% under the measured ones (in Carrier and Wei, arXiv:cond-mat/0403409), while its gaps are usually too narrow, and its spin splittings have had only one test against measurement (Sakano et al., arXiv:1205.3005)."}, "notes": ["The bands, and so the gap, were made self-consistent with spin–orbit coupling, with no atom moved.", "The crystal has an inversion, which with time reversal keeps every level twofold, so no band's spins are split.", "The remaining notes are on the crystal's structure and ground state.", "The gap of a halide in r²SCAN+rVV10 is typically 25 to 35% too narrow, by our tests."], "caution": "Some of these results are doubtful; see the notes after them.", "values": {"r²SCAN_gap_without_the_coupling_eV": 5.25, "r²SCAN_gap_with_the_coupling_eV": 5.16, "valence_top_at": "Γ", "conduction_bottom_at": "Γ", "valence_spin_splitting_meV": 0, "valence_spin_splitting_coefficient_α_eV_Å": 0, "conduction_spin_splitting_meV": 0, "conduction_spin_splitting_coefficient_α_eV_Å": 0}, "structure": {"cell": {"a": 15.492, "b": 4.671, "c": 11.444, "beta": 119.49}, "sites": [["Rb", "2a", 0, 0, 0], ["Rb", "4i", 0.2021, 0, 0.8071], ["Rb", "4i", 0.3947, 0, 0.6042], ["Br", "2c", 0, 0, 0.5], ["Cl", "4i", 0.2019, 0, 0.2966], ["Cl", "4i", 0.4023, 0, 0.1007]], "relaxed_in": "r²SCAN+rVV10", "starting_structure": "a calculated one from the Alexandria database"}, "ground_state": {"method": "r²SCAN+rVV10", "program": "dft", "energy_above_hull_meV_per_atom": 7, "magnetic_order": "none"}, "notes_on_the_results": {"notes": ["Without the coupling, the valence edge at Γ has three levels within 155 meV. With it, the second pair of levels there lies 125 meV lower than the first, and the third 431 meV lower. The closest fit to one threefold level has a split-off energy of 351 meV. That doesn't count as a value, since without the coupling another level lies only 283 meV beyond them, and may be among those pairs.", "Without the coupling, the conduction edge isn't a threefold level that lies clear of the other bands, so it gets no split-off energy."]}, "run_times": {"this_property": ["r²SCAN single point, 2 runs (10 atoms): 6 s (30 k-points) and 10 s (108 k-points) on 4 vCPUs (AMD EPYC).", "r²SCAN single point with band energies (10 atoms, 30 k-points, bands at 63 k-points): 6 s on 16 vCPUs (AMD EPYC).", "r²SCAN single point with band energies (10 atoms, 30 k-points, bands at 5 k-points): 5 s on 4 vCPUs (AMD EPYC).", "r²SCAN+SOC single point with band energies (10 atoms, 30 k-points, with a search for the band edges over many further k-points): 9 s on 16 vCPUs (AMD EPYC).", "Together these used 5.4 vCPU-minutes."]}}